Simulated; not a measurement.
{"formula": "ZnVF5", "space_group": "C2/c", "property": "relaxed structure and formation energy", "method": {"name": "r²SCAN+U (U = 1 eV on V)", "program": "dft", "known_error": "On oxides and halides with a U in our tests, it missed measured formation enthalpies by 0.03 eV per atom and volumes by 1% on average. Its competing phases and elements may have used any of our builds. Put on one zero, their energies agreed within 0.13 meV per atom in nine of ten, but about one magnetic run in fifty ended in another state."}, "notes": ["A learned potential took the relaxation's first steps, and DFT finished it. No distortion of lower symmetry was looked for, except any that an order of spins or orbitals brings, so the crystal may be unstable against one.", "The hull is built from a list of measured and predicted phases of these elements, in the same method. Most of those were relaxed by a learned potential and then loosely by DFT, which in a few left the potential's cell as it was.", "The energies of the metals with a U, and of O₂, F₂ and Cl₂, each have a shift that is fitted to measured formation enthalpies.", "In our tests on fluorides of Cr and Co, the method favoured the metal's higher valence by about 0.2 eV per metal atom, which bears on the energy above the hull.", "A label such as F1 counts that element's sites, in the structure's order.", "The formation energy is relative to hcp Zn, V's fitted energy and F₂'s fitted energy.", "Our list of phases has no other structure of this formula, so none was compared.", "The relaxed crystal is itself among the listed phases, one from the Materials Project.", "In our tests on five chlorides and bromides, the gap in r²SCAN with a U was up to 1.5 eV too narrow. We have tested no fluoride, whose gap may be several eV too narrow.", "r²SCAN+U can choose the wrong magnetic order, or give one to a crystal that really has none."], "caution": "Some of these results are doubtful; see the notes after them.", "structure": {"cell": {"a": 8.519, "b": 6.127, "c": 7.487, "beta": 116.63}, "sites": [["Zn", "4e", 0, 0.4689, 0.25], ["V", "4a", 0, 0, 0], ["F", "4e", 0, 0.1215, 0.25], ["F", "8f", 0.0269, 0.3015, 0.9555], ["F", "8f", 0.247, 0.0417, 0.6383]], "relaxed_in": "r²SCAN+U (U = 1 eV on V)", "before_relaxation": {"source": "a calculated one from the Materials Project", "space_group": "C2/c", "cell": {"a": 8.684, "b": 6.282, "c": 7.632, "beta": 116.47}, "sites": [["Zn", "4e", 0, 0.4748, 0.25], ["V", "4a", 0, 0, 0], ["F", "4e", 0, 0.1159, 0.25], ["F", "8f", 0.0152, 0.3062, 0.9536], ["F", "8f", 0.2492, 0.0289, 0.6281]]}}, "values": {"formation_energy_eV_per_atom": -2.905, "energy_above_hull_meV_per_atom": 35, "band_gap_eV": 1.97, "gap_is_direct": true, "least_direct_gap_eV": 1.97, "density_g_per_cm3": 4.02, "volume_Å3_per_atom": 12.48, "magnetic_order": "antiferromagnetic", "kind_of_order_is_decided_in_this_method": true, "net_moment_μB_per_formula_unit": 0.0, "dimensions_of_bonding": 3, "is_polar": false, "nearest_neighbours_Å": {"V–F": 1.9, "Zn–F": 1.93}, "neighbours": {"Zn": "7 F (5 at 1.93 to 2.13 and 2 at 2.53 Å) [distorted ZnF₇ pentagonal bipyramid]", "V": "6 F (2 at 1.90, 2 at 1.91 and 2 at 2.01 Å) [VF₆ octahedron, angles 82 to 98°]", "F1": "2 V at 2.01 Å and 1 Zn at 2.13 Å", "F2": "1 V at 1.91 Å and 2 Zn at 2.02 and 2.53 Å", "F3": "1 V at 1.90 Å and 1 Zn at 1.93 Å (V–F–Zn 168°)"}, "shortest_distances_of_other_pairs_Å": {"Zn–V": 3.43, "V–V": 3.74, "Zn–Zn": 3.76}, "lowest_mixture_of_other_formulas": [{"formula": "VF3", "space_group": "R-3c", "share_of_atoms": 0.571, "formation_energy_eV_per_atom": -3.192}, {"formula": "ZnF2", "space_group": "P4_2/mnm", "share_of_atoms": 0.429, "formation_energy_eV_per_atom": -2.605, "structure_is_from": "the Materials Project"}], "energy_above_that_mixture_meV_per_atom": 35}, "notes_on_the_results": {"notes": ["In a separate calculation of its elastic constants at 0 K, a strain lowered the structure's energy, so it came out mechanically unstable. These values are for it undistorted.", "Through its 7 F, Zn shares edges with 2 Zn and 2 V, and corners with 4 V. Through its 6 F, V shares edges with 2 Zn, and corners with 4 Zn and 2 V (V–F–V 137°).", "Occupations of the d shells' natural orbitals, out of 1 for each spin, with U = 1 eV on V: V, majority 0.99 × 2, 0.23, 0.16, 0.13 and minority 0.19, 0.15, 0.10, 0.07, 0.06.", "The electrons with a U may settle in several states, and this is the lowest that a search found in this cell.", "The band gap is direct, at the zone-boundary point k = (0.5, 0.5, 0). The valence bands are as high at the zone-boundary point k = (1, 0, −0.5), to within 0.01 eV. Here k is in the reciprocal axes of the conventional cell."]}, "run_times": {"relaxation_and_ground_state": ["The learned potential PET-OMat, first guess at the structure, which DFT may not use (14 atoms): 9 s on 4 vCPUs (AMD EPYC).", "r²SCAN+U single point, 12 runs: from 6 s to 54 s (both of those: 14 atoms, 45 k-points, spin-polarised, light settings) on 4 vCPUs, summing to 4.0 min.", "r²SCAN+U single point, 4 runs (spin-polarised): from 4 s (14 atoms, 32 k-points, light settings) to 23 s (14 atoms, 245 k-points) on 16 vCPUs, summing to 70 s.", "r²SCAN+U single point (14 atoms, 245 k-points, spin-polarised): 4 s on one H100 GPU.", "r²SCAN+U search for the lowest filling of the orbitals, 2 runs (14 atoms, 16 k-points, spin-polarised, light settings): 23 to 69 s each on 4 vCPUs.", "r²SCAN+U relaxation (14 atoms, 60 k-points, spin-polarised, 7 steps): 33 s on 4 vCPUs (Intel Xeon Platinum 8259CL).", "r²SCAN+U single point with band energies (14 atoms, 245 k-points, bands at 198 k-points, spin-polarised): 83 s on 4 vCPUs (Intel Xeon 6975P-C).", "r²SCAN+U single point with band energies (14 atoms, 245 k-points, bands at 92 k-points, spin-polarised): 25 s on 16 vCPUs (AMD EPYC).", "Together these used 56 vCPU-minutes and 4 s of an H100."]}}